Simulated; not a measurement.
{"formula": "Co7Ge4", "space_group": "P-6m2", "property": "surface energy and work function", "of": {"face": "(1 0 -1 1)", "terminations": ["half a plane of Ge, with Co at 0.17 Å, Ge at 0.32 Å and 2 Co at 0.91 Å beneath it as cut", "half a plane of Ge, with Co at 0.66 Å beneath it as cut"]}, "method": {"name": "r²SCAN on a slab", "program": "dft", "known_error": "In our r²SCAN tests on four faces of Fe and Ni, work functions were 0.25 to 1.0 eV too low, and Fe's mean surface energy matched measurement; other magnets' are untested."}, "notes": ["The slab was started in the crystal's magnetic order, and no other was tried at the face.", "The surface stress is rough: in our test on one face of a metal, it went from 0.8 to 1.9 N/m with the mesh and the thickness.", "The moments are sizes, for each element's outermost atoms, however deep those lie. Each is within a sphere whose radius is about 0.4 of its atom's shortest bond, so a change in that bond at the face changes the value by that alone.", "The cut leaves half of one plane on each side, and a face that ends in a whole plane can have very different values.", "The cut breaks 37.4 Co–Ge (2.28 to 2.70 Å) and 19.3 Co–Co (2.51 to 2.66 Å) bonds per nm², for the two new faces together.", "The slab's two sides differ, so its energy and stress are their means, and any pair of numbers is in the order of the terminations.", "The slab is bare and stoichiometric. A learned potential (PET-OMat) chose its cut and starting positions, from which r²SCAN relaxed it, with its middle held. A reconstruction may have been missed, and no other thickness was tried.", "The remaining notes are on the crystal's structure and ground state.", "r²SCAN puts the magnetic metals Cr, Fe and Co too low in energy beside many of their compounds, so one that has been made can seem unstable, most of all where that element is among its competing phases.", "r²SCAN can give a metal moments that are too large, or that the real one lacks, and can choose the wrong order."], "caution": "Some of these results are doubtful; see the notes after them.", "values": {"mean_surface_energy_J_per_m2": 1.62, "work_function_eV": [4.71, 4.59], "mean_tensile_surface_stress_averaged_over_directions_N_per_m": 0.9, "outer_atoms_move_out_from_slab_middle_A": [{"Ge": -0.1}, {"Ge": -0.04}], "moment_within_spheres_of_topmost_atoms_μB": [{"Co": 1.76}, {"Co": 1.57}], "their_moment_within_spheres_in_the_crystal_μB": [{"Co": 1.87}, {"Co": 1.36}]}, "structure": {"cell": {"a": 3.963, "c": 9.906}, "sites": [["Co", "1a", 0, 0, 0], ["Co", "2h", "1/3", "2/3", 0.1284], ["Co", "2h", "1/3", "2/3", 0.3818], ["Co", "2i", "2/3", "1/3", 0.2651], ["Ge", "1e", "2/3", "1/3", 0], ["Ge", "1f", "2/3", "1/3", 0.5], ["Ge", "2g", 0, 0, 0.242]], "relaxed_in": "r²SCAN", "starting_structure": "a calculated one from the Alexandria database", "slab": {"atoms": 88, "thickness_A": 13.0, "surface_cell": {"a": 7.89, "b": 10.68, "gamma": 79.1}}}, "ground_state": {"method": "r²SCAN", "program": "dft", "energy_above_hull_meV_per_atom": 115, "magnetic_order": "antiferromagnetic", "kind_of_order_is_decided_in_this_method": false}, "notes_on_the_results": {"notes": ["Relaxing moves Co atoms by up to 1.4 Å, so the values are of a face that has rearranged, and may no longer end as it was cut.", "Another cut of this face gives 1.6 J/m², as the mean of its two sides.", "The remaining notes are on the crystal's structure and ground state.", "The magnetic order is undecided, since the lowest states are too close to rank with confidence.", "In its magnetic order, a distortion strains the crystal by up to 0.8% and shifts atoms by up to 0.03 Å, which is averaged out in the structure that is given."]}, "run_times": {"this_property": ["The learned potential PET-OMat, first guess at the structure, which DFT may not use (22 atoms): 9 s on 4 vCPUs (Intel Xeon).", "The learned potential PET-OMat, screening and relaxations of candidate slabs, 4 runs (at most 96 atoms): from 80 s (1 face) to 7.4 min (8 faces) on 16 vCPUs (AMD EPYC), summing to 15 min.", "r²SCAN relaxation in a fixed cell, 6 runs (spin-polarised, cell with vacuum): from 4.4 min (44 atoms, 60 k-points, 5 steps) to 77 min (88 atoms, 20 k-points, 21 steps) on 16 vCPUs, summing to 3.4 h.", "r²SCAN single point, 11 runs (spin-polarised): from 2.2 min (22 atoms, 840 k-points) to 28 min (88 atoms, 42 k-points, cell with vacuum) on 16 vCPUs, summing to 1.9 h.", "Together these used 89 vCPU-hours.", "These runs were for 6 cuts of its faces together."]}}